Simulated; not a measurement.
{"formula": "Ba4Pd3Cu", "space_group": "Pmm2", "property": "electric field gradients and quadrupole couplings", "method": {"name": "r²SCAN", "program": "our DFT code", "known_error": "In our tests on 74 crystals, 83 quadrupole couplings of various elements lay typically 10% from the measured ones, and within 25% four times in five, though small ones can be far off."}, "notes": ["The gradients are for atoms at rest. Vzz is the tensor's principal value of largest size. A coupling is the size of eQVzz/h, for the isotope's tabulated quadrupole moment Q (Stone, IAEA, INDC(NDS)-0833, 2021). A site's number counts its element's sites in the structure's order."], "caution": "Some of these results are doubtful; see the notes after them.", "structure": {"cell": {"a": 4.46, "b": 4.671, "c": 11.955}, "sites": [["Ba", "1a", 0, 0, 0], ["Ba", "1b", 0, 0.5, 0.2818], ["Ba", "1c", 0.5, 0, 0.5039], ["Ba", "1d", 0.5, 0.5, 0.77], ["Pd", "1a", 0, 0, 0.7117], ["Pd", "1b", 0, 0.5, 0.565], ["Pd", "1c", 0.5, 0, 0.1921], ["Cu", "1d", 0.5, 0.5, 0.0868]], "relaxed_in": "r²SCAN", "starting_structure": "a calculated one from the Alexandria database"}, "values": {"sites": {"Ba1": {"Vzz_1e21_V_per_m2": 2.6, "asymmetry": 0.23, "isotope": "137Ba", "quadrupole_coupling_size_MHz": 14.8, "highest_NQR_line_MHz": 7.48}, "Ba2": {"Vzz_1e21_V_per_m2": -2.24, "asymmetry": 0.28, "isotope": "137Ba", "quadrupole_coupling_size_MHz": 12.8, "highest_NQR_line_MHz": 6.46}, "Ba3": {"Vzz_1e21_V_per_m2": -5.52, "asymmetry": 0.67, "isotope": "137Ba", "quadrupole_coupling_size_MHz": 31.5, "highest_NQR_line_MHz": 16.9}, "Ba4": {"Vzz_1e21_V_per_m2": -6.15, "asymmetry": 0.94, "isotope": "137Ba", "quadrupole_coupling_size_MHz": 35.1, "highest_NQR_line_MHz": 20.0}, "Pd1": {"Vzz_1e21_V_per_m2": 7.02, "asymmetry": 0.32, "isotope": "105Pd", "quadrupole_coupling_size_MHz": 112, "highest_NQR_line_MHz": 33.0}, "Pd2": {"Vzz_1e21_V_per_m2": 7.44, "asymmetry": 0.41, "isotope": "105Pd", "quadrupole_coupling_size_MHz": 119, "highest_NQR_line_MHz": 34.6}, "Pd3": {"Vzz_1e21_V_per_m2": 6.61, "asymmetry": 0.85, "isotope": "105Pd", "quadrupole_coupling_size_MHz": 106, "highest_NQR_line_MHz": 28.6}, "Cu": {"Vzz_1e21_V_per_m2": 4.65, "asymmetry": 0.93, "Vzz_axis": "along a", "isotope": "63Cu", "quadrupole_coupling_size_MHz": 24.7, "highest_NQR_line_MHz": 14.0}}}, "ground_state": {"method": "r²SCAN", "program": "our DFT code", "energy_above_hull_meV_per_atom": 19, "magnetic_order": "none"}, "notes_on_the_results": {"notes": ["By Löwdin's projections, Cu's d orbitals hold 9.79 electrons, and dxy + dx²−y² − (dxz + dyz)/2 − dz² is 0.00, with z along the axis of Vzz. These counts move charge from anions to cations, so they compare only between sites with like neighbours, and to about 0.03 electron. A positive imbalance makes Vzz more positive, but uneven p orbitals, which aren't counted, often outweigh it.", "The gradient at Pd1, Pd2 and Pd3 is what is left of large parts that cancel. In our repeats of gradients over 0.3 × 10²¹ V/m² that passed our other checks, our DFT code's and VASP's sizes differed by over a quarter at 3 of 36 sites of Pd and 12 of 55 of Pt.", "At Ba1, Ba2, Ba3, Ba4, Pd1, Pd2 and Pd3, a coarser mesh of k-points may change the gradient by up to a quarter, or by 0.04 × 10²¹ V/m² where it is small.", "Where the asymmetry is near 1, Vzz's sign and axis say little."]}, "run_times": {"this_property": ["Our DFT code, r²SCAN single point with electric field gradients, 2 runs (8 atoms): 34 s (792 k-points) and 46 s (1,560 k-points) on 16 vCPUs (AMD EPYC).", "Our DFT code, r²SCAN single point (8 atoms, 336 k-points): 55 s on 4 vCPUs (AMD EPYC).", "Together these used 25 vCPU-minutes."]}}